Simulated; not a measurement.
{"formula": "La2Zr2O7", "space_group": "Fd-3m", "property": "the elastic constants, and the bulk, shear and Young's moduli, in a hybrid", "method": {"name": "small strains in a hybrid, starting from the crystal as relaxed in r²SCANh", "program": "dft", "run_in": "r²SCANh", "as_run": ["The DFT code strained the relaxed crystal in r²SCANh. Its stresses are corrected for a coarse k-mesh by runs of r²SCAN."], "in_general": "The crystal is strained slightly along each independent direction, in the hybrid that relaxed it and its own magnetic order. Each cell's atoms are relaxed on a coarse k-mesh, and r²SCAN's change of stress on a fine one corrects for that, except in a magnetic or correlated insulator, or where a strain nearly closes r²SCAN's gap. The moduli are Hill's means at 0 K. The DFT code relaxes the crystal and each strained cell's atoms, and gives the stresses. Our own scripts combine them and fit the constants."}, "notes": ["The DFT code strained the relaxed crystal in r²SCANh. Its stresses are corrected for a coarse k-mesh by runs of r²SCAN."], "structure": {"origin_choice": 2, "cell": {"a": 10.796}, "sites": [["La", "16c", 0, 0, 0], ["Zr", "16d", 0.5, 0.5, 0.5], ["O", "8a", 0.125, 0.125, 0.125], ["O", "48f", 0.4185, 0.125, 0.125]], "relaxed_in": "r²SCANh", "starting_structure": "a measured one from the Crystallography Open Database"}, "values": {"bulk_modulus_in_GPa": 174, "shear_modulus_in_GPa": 92, "Young's_modulus_in_GPa": 235}, "notes_on_the_results": {"notes": ["Elastic constants in GPa (atoms relaxed under strains of about 1%): C₁₁ = 289, C₁₂ = 116, C₄₄ = 96.0.", "A polycrystal, by Hill's mean: bulk modulus 174 GPa, shear modulus 92.0 GPa, Young's modulus 235 GPa, Poisson's ratio 0.27.", "Held at r²SCANh's lattice and not its own, and with its atoms relaxed, r²SCAN gives a bulk modulus of 173 GPa and a shear modulus of 90.1 GPa."]}, "run_times": {"this_calculation": ["r²SCAN relaxation in a fixed cell for the elastic constants (22 atoms, 4×4×4 k-mesh, 3 steps): 9 s on 4 vCPUs (AMD EPYC).", "r²SCAN relaxation in a fixed cell for the elastic constants, 2 runs (22 atoms, 4×4×4 k-mesh, 3 steps): 9 to 11 s each on 16 vCPUs (AMD EPYC).", "r²SCANh relaxation in a fixed cell for the elastic constants, 2 runs (22 atoms, 2×2×2 k-mesh, 2 steps): 8 to 9 s each on 16 vCPUs (AMD EPYC).", "r²SCAN single point for the elastic constants, 4 runs (22 atoms): from 4 s (2×2×2 k-mesh) to 8 s (4×4×4 k-mesh) on 4 vCPUs (AMD EPYC), summing to 27 s.", "Together these used 12 vCPU-minutes."]}}